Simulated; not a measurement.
{"step": "SiHCl3* → SiHCl2* + Cl*", "face": "Mo(110)", "about": "Part of a network of reactions for the thermal atomic layer deposition of Mo on itself. The slab was cut from the crystal at rev-vdW-DF2's lattice (a = 3.149 Å), and is 6.7 Å thick, with its lowest 50% of atoms held. In rev-vdW-DF2's tests of this slab with Cl, CO and an adatom, a finer k-mesh than the energies' moved an energy of adsorption by up to 0.03 eV (1.5%), a wider cell (where the site was the same) by 0.02 eV (0.8%), and more held layers by 0.02 eV (0.9%), where the percentages are of those energies' mean size. ", "method": "Plane-wave PAW DFT in our DFT code. rev-vdW-DF2 made the structures and vibrations, from starts that learned potentials proposed, and r²SCAN+rVV10, optB88-vdW and RPBE are single points on those structures. optB88-vdW is close kin to rev-vdW-DF2, so their agreement shows little, and RPBE has no dispersion, so it binds large fragments too weakly. A star marks what is adsorbed. Each fragment is alone in its cell on a clean face, where a film that grows is crowded and rough. Energies are electronic, with no zero-point energy unless they say so. The slab is Mo64, with its lowest 32 atoms held, in a cell of 1.12 nm² by 25 Å, with a dipole correction. Its k-mesh is 2×2 shifted for structures and 3×3 for energies, which are extrapolated from a Gaussian smearing of 0.2 eV. Each energy had a search for lower electronic states. rev-vdW-DF2's also tested for a magnet, and the other methods have spin only where it found one. Wavenumbers are with the slab held still, so by the reduced mass the stretch of a bond to one of its atoms is too low, by up to about half where that atom is much the lighter. Reactants and products are each at their lowest found, and apart, from runs that aren't among those timed here. For a metal complex that any cycle doses, a whole silane, H2, O2, O3 and N2O, that is only among the forms in which it lands from the gas. Free molecules and solids were relaxed in rev-vdW-DF2 too, in cells and meshes of their own, and each method has one cutoff for them and the slab. Atoms count as bonded within 1.22 times the sum of their covalent radii plus 0.1 Å, and hollows of different stacking aren't told apart.", "search": "The learned potential PET-MAD began 18 scans and 40 guesses with the bonds half made, and refined the lowest, which it also tried at 24 other places. Another learned potential climbed from 32 copies of the lowest tops. DFT tried 2 of the lowest paths, and a lower one may exist. Moves between sites and conformers are taken to be faster than the step. One calculator jumped between all these structures, which is the likely cause of any warning on its trajectory's energy.", "known_errors": ["Against 15 barriers of small molecules on Ru, Rh, Ir and NiAl, derived from measurements (three are those of functionals that match molecular beams, one of them RPBE), the mean absolute error was 0.41 eV (46% of the mean size) in rev-vdW-DF2, 0.50 (55%) in r²SCAN+rVV10, 0.35 (39%) in optB88-vdW and 0.16 (18%) in RPBE. On average rev-vdW-DF2 put the 7 from the gas 0.56 eV (77%) too low, the 5 splittings on the surface 0.29 eV (31%) too low and the 3 recombinations 0.28 eV (22%) too high. In rev-vdW-DF2, 29 differences between them of over 0.2 eV (0.87 on average) were 58% off, and 86% had the right sign. So rev-vdW-DF2 missed our pass mark (0.2 eV and 25%, with differences under 50% off and 85% right in sign). RPBE met it. Trends between faces are barely tested. No measured case had a halogen, a precursor or a large ligand, or was on Mo or a silicide.", "A random 162 steps were searched again on PET-MAD alone, about three times as hard and from another seed. In rev-vdW-DF2 its top was over 0.1 eV lower (about 14% of a typical barrier) in 24, and that much higher in 11. Only 10 of the lower ones were converged saddles that lead to the products, and those were at most 0.5 eV lower.", "As a test of the program alone, VASP made r²SCAN+rVV10 single points on the same structures for 1099 steps of smaller fragments without spin. Its barriers differed from our DFT code's by a mean 0.004 eV (0.6% of their mean size), and by at most 0.03."], "outcome": "On the lowest proposed path DFT couldn't converge this step's saddle, so the barrier is only an estimate, which may be too high or too low. The top is no stationary point: DFT relaxed it with its reacting coordinates held where PET-MAD's path was highest, and with springs on any other bond within the adsorbate that was about to part. ", "reaction_energy_eV": {"rev-vdW-DF2": -2.84, "r²SCAN+rVV10": -3.0, "optB88-vdW": -2.72, "RPBE": -2.82, "range": "0.28 eV, 10% of their mean size (0.28 eV without RPBE)", "signs": "agree"}, "in_rev-vdW-DF2": {"apart": {"SiHCl3*": "Cl to 1 Mo (×3)", "Cl*": "Cl to 3 Mo", "SiHCl2*": "Si to 3 Mo; H to 1 Mo; Cl to 1 Mo"}, "at_the_top": {"bonds_to_the_slab_Å": {"Cl1–Mo(s)": [2.78], "Cl5–Mo(s)": [2.74]}, "own_bonds_Å": {"Cl1–Si2": 2.05, "Si2–H3": 1.48, "Si2–Cl4": 2.04, "Si2–Cl5": 2.08}, "bader_charge_e": -0.1, "bader_charges_e": {"Cl1": -0.77, "Si2": 2.75, "H3": -0.6, "Cl4": -0.72, "Cl5": -0.76}, "work_function_eV": {"clean": 4.84, "with_it": 4.06}, "d_band_centre_of_the_bonded_atoms_when_clean_eV": -0.21, "largest_move_of_a_slab_atom_Å": 0.06, "wavenumbers_cm-1": "37i 18 28 34 65 89 165 170 218 424 515 564 720 751 2223", "structure_Å": "Cl1 0.00 0.00 2.83; Si2 -1.11 -1.29 3.97; H3 -2.12 -0.52 4.73; Cl4 0.13 -2.30 5.24; Cl5 -2.11 -2.69 2.79; Mo(s) -0.18 0.00 0.05; Mo(s) -2.00 -2.58 0.06"}}, "notes": ["SiHCl3* is taken as it lands from the gas, with no full bond from its Si to the slab. A form with one may be much lower, and may be the one in which it lands on another face.", "Past the top further bonds part, to give SiCl* + 2 Cl* + H*, so the path doesn't end at the equation's products, and any backward rate follows only from detailed balance.", "In RPBE the reactant lies above the free molecule at this structure, so that method's rates here mean little.", "In RPBE the top lies below the reactants or the products, so the barrier is only the rise to the higher of those."], "doubts": ["Some of these results are doubtful; see the notes after them."], "notes_on_the_results": {"doubts": ["On PET-MAD the molecule broke as it landed in 57 of 112 tries, so it probably also has a faster way to split than this one."]}, "run_times": ["a search for a fragment's poses with the learned potential PET-MAD (69 atoms): 430 s on 16 vCPUs (AMD EPYC).", "a search for a step's saddles with the learned potential PET-MAD (69 atoms): 1,025 s on 16 vCPUs (AMD EPYC).", "rev-vdW-DF2 search for a saddle and its ends in our DFT code, with the learned potential PET-MAD choosing the steps (69 atoms): 7,606 s on 16 vCPUs (AMD EPYC).", "rev-vdW-DF2 relaxation of a slab in our DFT code (64 atoms): 29 s on 16 vCPUs (AMD EPYC).", "rev-vdW-DF2 single point on a slab in our DFT code, with a search for lower electronic states, 3 runs (64 to 69 atoms): 20 to 422 s each on 16 vCPUs (AMD EPYC).", "r²SCAN+rVV10 single point on a slab in our DFT code, with a search for lower electronic states, 2 runs (64 to 69 atoms): 166 to 203 s each on 16 vCPUs (AMD EPYC).", "optB88-vdW single point on a slab in our DFT code, with a search for lower electronic states, 2 runs (64 to 69 atoms): 41 to 65 s each on 16 vCPUs (AMD EPYC).", "RPBE single point on a slab in our DFT code, with a search for lower electronic states, 2 runs (64 to 69 atoms): 45 to 60 s each on 16 vCPUs (AMD EPYC).", "searches for saddles and their ends with a learned potential, and not DFT (69 atoms): 26 s on one shared H100.", "rev-vdW-DF2 force constants of an adsorbate by finite differences in our DFT code (69 atoms): 504 s on 16 vCPUs (AMD EPYC)."]}